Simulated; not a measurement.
{"step": "Al(CH3)3* + RhCl(PF3)2* → Al(CH3)3Cl* + Rh(PF3)2*", "face": "Rh(211)", "about": "Part of a network of reactions for the thermal atomic layer deposition of Rh on itself. The slab was cut from the crystal at rev-vdW-DF2's lattice (a = 3.811 Å), and is 8.4 Å thick, with its lowest 50% of atoms held. It has (111) terraces three atoms wide, between (100) steps. In rev-vdW-DF2's tests of this slab with Cl, CO and an adatom, a finer k-mesh than the energies' moved an energy of adsorption by up to 0.02 eV (1.3%), a wider cell (where the site was the same) by 0.006 eV (0.4%), and more held layers by 0.03 eV (1.7%), where the percentages are of those energies' mean size. The clean slab has no moment in rev-vdW-DF2, but r²SCAN+rVV10 has a magnetic state that is 2 meV an atom lower, which isn't used.", "method": "Plane-wave PAW DFT in our DFT code. rev-vdW-DF2 made the structures and vibrations, from starts that learned potentials proposed, and r²SCAN+rVV10, optB88-vdW and RPBE are single points on those structures. optB88-vdW is close kin to rev-vdW-DF2, so their agreement shows little, and RPBE has no dispersion, so it binds large fragments too weakly. A star marks what is adsorbed. Each fragment is alone in its cell on a clean face, where a film that grows is crowded and rough. Energies are electronic, with no zero-point energy unless they say so. The slab is Rh72, with its lowest 36 atoms held, in a cell of 1.07 nm² by 25 Å, with a dipole correction. Its k-mesh is 2×2 shifted for structures and 3×3 for energies, which are extrapolated from a Gaussian smearing of 0.2 eV. Each energy had a search for lower electronic states. rev-vdW-DF2's also tested for a magnet, and the other methods have spin only where it found one. Reactants and products are each at their lowest found, and apart, from runs that aren't among those timed here. For a metal complex that any cycle doses, a whole silane, H2, O2, O3 and N2O, that is only among the forms in which it lands from the gas.", "search": "The learned potential PET-MAD began 36 scans and 80 guesses with the bonds half made, and refined the lowest.", "known_errors": ["Against 9 binding energies of H, O and small molecules on Ru, Rh and Ir, derived from measurements, the mean absolute error was 0.33 eV (29% of the mean size) in rev-vdW-DF2, 0.49 (43%) in r²SCAN+rVV10, 0.33 (29%) in optB88-vdW and 0.29 (25%) in RPBE. In rev-vdW-DF2, all of them were too strong. RPBE's error is mostly that of NH₃ and two alkanes, which it binds too weakly or not at all. In rev-vdW-DF2, 7 differences between them of over 0.2 eV (0.61 on average) were 25% off, and 100% had the right sign. So rev-vdW-DF2 missed our pass mark (0.2 eV and 25%, with differences under 50% off and 85% right in sign). Trends between faces are barely tested. No measured case had a halogen, a precursor or a large ligand, or was on Mo or a compound.", "In all 26 whole reactions that were checked against tabulated enthalpies (of metal halides, carbonyls and RuO₄), all four methods put the way from the gaseous precursor to the film too far uphill, by a mean 1.6 to 1.9 eV a molecule (47% to 57% of the mean size). Their spread doesn't show this error, and how it's shared among the steps is unknown.", "A random 162 steps were searched again on PET-MAD alone, about three times as hard and from another seed. In rev-vdW-DF2 its top was over 0.1 eV lower (about 14% of a typical barrier) in 24, and that much higher in 11. Only 10 of the lower ones were converged saddles that lead to the products, and those were at most 0.5 eV lower.", "As a test of the program alone, VASP made r²SCAN+rVV10 single points on the same structures for 1099 steps of smaller fragments without spin. Its barriers differed from our DFT code's by a mean 0.004 eV (0.6% of their mean size), and by at most 0.03."], "outcome": "Its barrier is unknown, which doesn't show that the step is slow. The search with the potential found no path from these reactants to these products.", "reaction_energy_eV": {"rev-vdW-DF2": 0.71, "r²SCAN+rVV10": 0.88, "optB88-vdW": 0.51, "RPBE": 0.05, "range": "0.83 eV, 154% of their mean size (0.37 eV without RPBE)", "signs": "agree"}, "notes": ["Whatever has over nine atoms other than H is in a wider cell than the rest. Each energy is taken against its own cell's clean slab."], "doubts": ["Some of these results are doubtful; see the notes after them."], "notes_on_the_results": {"doubts": ["RhCl(PF3)2* is 0.16 eV higher in rev-vdW-DF2 in the lowest pose found with no bond past the usual limit.", "Al(CH3)3Cl* has a pose 0.72 eV lower in rev-vdW-DF2 that counts as broken, though its Al–C distance is only 2.72 Å, so its energy depends on where a bond is taken to end."]}, "run_times": ["a search for a fragment's poses with the learned potential PET-MAD (133 atoms): 3,370 s on 16 vCPUs (Intel Xeon).", "a search for a step's saddles with the learned potential PET-MAD (143 atoms): 3,999 s on 16 vCPUs (AMD EPYC)."]}